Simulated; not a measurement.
{"material": "amorphous Ti₅₃Hf₂₇Mg₂₀ oxide", "family": "amorphous high-κ oxides", "design": {"base": "Ti", "second": "Hf", "second_percent": 27, "third": "Mg", "third_percent": 20, "fourth": null, "fourth_percent": 0, "nitrogen": 0}, "nominal_atomic_percent": {"Hf": 9.64, "Mg": 7.14, "O": 64.29, "Ti": 18.93}, "method": "The learned potential PET-MAD-S 1.6 cooled 6 melts of about 100 atoms (starting temperature 3600 to 4400 K) at 80 to 97 K/ps, with its pressure corrected to DFT's, to 45% of their starting temperature, and then to 300 K in a few ps. r²SCAN+rVV10 then relaxed each glass's atoms and volume at 0 K. Springs kept the hot anions from pairing. So fast a quench leaves more disorder than a real glass has, and the composition may really crystallise or unmix. VASP then calculated the cells in r²SCAN+rVV10 at one k-point, without spin. A cell counts as relaxed if no force is over 0.15 eV/Å. A learned potential proposes how the ions follow a strain or a field, and directions in which it slides are pinned. That can leave one cell's modulus a fifth too high. The moduli are Voigt's averages, an upper bound. Neighbours are counted within 1.32 times the cation's usual distance to its three nearest anions, and their means are over the cations. The mean bond length averages each kind of bond's median. The formation energy is from the elements' crystals and molecules, whose runs had their own cutoff and k-meshes, with no correction. The electrons' responses are plain r²SCAN's. The spectrum is of independent electrons on a finer mesh, with the empty bands raised by HSE06's shift. Tauc's line is fitted where α is 30,000 to 200,000 per cm, and no gap is given where it ends well below the cells' lowest transitions. The index is at 633 nm, from ε∞ in a finite field, with that spectrum's dispersion.", "check_against_measurements": {"summary": "Against measurements on dense films and bulk glasses of oxides and oxynitrides, this method's mean error, and its root-mean-square error in a change, were: density 1% low and 5% (45 cases); Young's modulus 18% low and 21% (29 cases); index 1% high and 3% (34 cases); dielectric constant κ 3% low and 37% (76 cases); Tauc gap 13% low and 23% (31 cases, and 1 with no value). Over amorphous materials of all sorts, they were 1% high and 2% for 50 bond lengths, and 1% high and 13% for 53 coordination numbers. No formation energy or thermal conductivity was compared.", "properties": {"density": {"bar": "met", "least_change_taken_as_resolved": "12%"}, "Young's modulus": {"bar": "missed, with an error in a change of 21% (23% among films), against a bar of 11% and 64% for predicting no change", "least_change_taken_as_resolved": "26%"}, "refractive index": {"bar": "missed, with an error in a change of 4.1% among films, against a bar of 3.5% and 19% for predicting no change", "least_change_taken_as_resolved": "7%"}, "dielectric constant κ": {"bar": "missed, with an error in a change of 37% (45% among films), against a bar of 15% and 90% for predicting no change", "least_change_taken_as_resolved": "57%"}, "Tauc gap": {"bar": "missed, with an error in a change of 23%, against a bar of 9% and 39% for predicting no change", "least_change_taken_as_resolved": "26%"}, "mean bond length": {"bar": "missed, with an error in a change of 2.7% among films, against a bar of 2% and 22% for predicting no change", "least_change_taken_as_resolved": "4%"}, "mean coordination number": {"bar": "missed, with an error in a change of 13% (15% among films), against a bar of 10% and 69% for predicting no change", "least_change_taken_as_resolved": "17%"}}}, "density_g_per_cm3": {"mean": 5.459, "standard_error": 0.055, "cells": 6}, "youngs_modulus_gpa": {"mean": 126.571, "standard_error": 3.192, "cells": 6}, "refractive_index": {"mean": 2.181, "standard_error": 0.012, "cells": 4}, "static_dielectric_constant": {"mean": 21.311, "standard_error": 1.017, "cells": 4}, "tauc_gap_ev": {"mean": 4.237, "standard_error": 0.037, "cells": 4}, "mean_coordination": {"mean": 5.767, "standard_error": 0.038, "cells": 6}, "mean_bond_length_angstrom": {"mean": 2.014, "standard_error": 0.003, "cells": 6}, "formation_energy_ev_per_atom": {"mean": -3.378, "standard_error": 0.006, "cells": 6}, "reuss_lower_bound_on_youngs_modulus_gpa": 116.288, "neighbours": {"Hf": {"O": {"number": 6.431, "median_distance_angstrom": 2.105}}, "Mg": {"O": {"number": 5.488, "median_distance_angstrom": 2.074}}, "O": {"Hf": {"number": 0.964, "median_distance_angstrom": 2.105}, "Mg": {"number": 0.61, "median_distance_angstrom": 2.074}, "Ti": {"number": 1.63, "median_distance_angstrom": 1.939}}, "Ti": {"O": {"number": 5.535, "median_distance_angstrom": 1.939}}}, "spectrum": {"note": "Near and below the gap it includes the defect states that so fast a quench leaves.", "photon_energy_ev": [3.2, 3.7, 4.2, 4.7, 5.2, 5.7, 6.2, 6.7, 7.2], "epsilon_2": [0.0, 0.0, 0.027, 0.68, 2.469, 4.12, 4.815, 4.745, 4.619]}, "notes_on_the_results": {"remarks": ["HSE06's highest filled and lowest empty levels at Γ, which may be a defect's, lie 4.15, 4.40, 4.15, 4.30 eV apart in the cells. It puts the six levels on each side of the gap 1.21 eV further apart, on average, than r²SCAN does.", "Tauc's line is fitted to the cells' mean r²SCAN spectrum of independent electrons, raised by that much, where α is 30,000 to 200,000 cm⁻¹. α first reaches 10,000 cm⁻¹ at 4.40 eV and 100,000 cm⁻¹ at 4.85 eV.", "The cells' own indices are 2.173, 2.159, 2.181, 2.213, and those cells' mean density is 5.481 g/cm³."]}, "run_times": ["melt and quench on the learned potential PET-MAD-S 1.6 (with VASP's single points, to correct its pressure), 6 runs (98 to 101 atoms): 5,715 to 6,112 s each on 4 vCPUs (AMD EPYC).", "r²SCAN+rVV10 relaxation in VASP, 6 runs (98 to 101 atoms): 290 to 2,368 s each on 16 vCPUs (AMD EPYC, Intel Xeon).", "r²SCAN response to a field in VASP, 4 runs (98 to 101 atoms): 852 to 1,739 s each on 16 vCPUs (AMD EPYC, Intel Xeon).", "r²SCAN+rVV10 force constants in VASP, 4 runs (98 to 101 atoms): 692 to 1,055 s each on 16 vCPUs (AMD EPYC, Intel Xeon).", "r²SCAN+rVV10 elastic constants in VASP, 6 runs (98 to 101 atoms): 1,073 to 1,873 s each on 16 vCPUs (AMD EPYC, Intel Xeon).", "HSE06 levels in VASP, 4 runs (98 to 101 atoms): 254 to 277 s each on 16 vCPUs (AMD EPYC).", "r²SCAN optical spectrum in VASP, 4 runs (98 to 101 atoms): 528 to 1,312 s each on 16 vCPUs (AMD EPYC, Intel Xeon)."]}